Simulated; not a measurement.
{"material": "Mg on c-BN(110)", "family": "contacts to nitride semiconductors", "design": {"semiconductor": "c-BN", "face": "(110)", "contact": "Mg"}, "name": "Mg on c-BN(110)", "semiconductor": "c-BN", "semiconductor_face": "(110)", "contact": "Mg", "contact_structure": "hcp", "contact_space_group": "P6_3/mmc", "spin": "none, so any magnetic order is left out", "terminating_element": null, "segregated_element": null, "method": "Periodic cells of alternating semiconductor and contact, each with two interfaces and its own orientation of the contact, which takes the strain. The learned potential PET-MAD chose each cell's endings and arrangement. Our DFT code then relaxed all but the semiconductor's middle in r²SCAN (PAW, 480 eV). A barrier joins r²SCAN's Fermi level to the bulk's HSE06 band edges through the electrostatic potential in that middle, with spin–orbit coupling in the valence edge. It and the interface energy are means of the cell's two interfaces. The interface energy is against the bulk semiconductor and the strained contact, whose strain energy is the learned potential's, at the chemical potentials given, which are in the middle of any range that is left free, and against the pure element for any added atoms. That with no reservoir has each cell at the potentials that favour it least, of those that the two crystals allow. A relaxation has settled once its forces are under 0.12 eV/Å and the next step promises under 0.03 eV, or once they are under 0.35 eV/Å and two steps have gained under 0.03 eV.", "check_against_measurements": {"summary": "This method failed its comparison with measurements on such contacts. Against published electron barriers of 13 contacts on GaN and AlN, it was 1.16 eV off (root mean square), though studies of n-type and p-type layers differ by more than that among themselves. Within one study, the difference between two contacts was 1.00 eV off, which is worse than the 0.42 eV of predicting none. AlGaN₂, BN, most compounds and interface energies are unchecked. That comparison came before the search was made to favour stoichiometric faces, and a rerun of most of its cases was still worse than predicting none. The calculated gaps of GaN and AlN are 3.15 and 5.61 eV, against a measured 3.43 (Liu et al., MRS Proceedings) and 6.02 (Physical Review B 82, 075208, 2010). So these values are this method's, and aren't known to be a real contact's.", "properties": {}}, "notes": ["with one cell, the barrier is that of the arrangement found, and another search could give a different one", "every interface is clean and at 0 K; the search lets the outer 3 to 4 Å of each crystal mix, which for a reactive metal can take up most or all of the contact, as that may be only 11 Å thick", "the search is short and can miss the lowest arrangement, and the barriers have no image lowering or band bending", "the k-mesh is shifted to leave out the zone's centre, so states at a band's very edge aren't sampled; a negative barrier means that the Fermi level lies in the band, and its size is rough", "VASP supplied the band edges' small steps from the k-mesh to the true extrema, and the spin–orbit shift", "in choosing the cells, any more or less N than a stoichiometric face has was priced at whichever end of the semiconductor's range of chemical potentials favours it least"], "electron_barrier_eV": 2.6, "hole_barrier_eV": 3.18, "hse06_band_gap_eV": 5.78, "interface_energy_J_per_m2": 3.0, "interface_energy_with_no_reservoir_J_per_m2": 3.0, "values_are": "means over the cells", "cells_without_a_result": 0, "barrier_standard_error_eV": 0.27, "barrier_standard_error_is": "from the 0.27 eV by which such a contact's cells usually scatter", "chemical_potentials_against_the_elements_eV": {"B": -1.32, "N": -1.32, "Mg": 0.0}, "cells": [{"contact_face": "(10-11)", "contact_strains_percent": [4.4, -4.9], "area_angstrom2": 36.9, "formula": "B60Mg22N60", "electron_barrier_eV": 2.6, "hole_barrier_eV": 3.18, "interface_energy_J_per_m2": 3.0, "k_mesh": [4, 4, 1], "largest_force_eV_per_angstrom": 0.313, "relaxation_settled": true, "thickest_mixed_layer_angstrom": 0.0, "contact_atoms": 22, "contact_atoms_over_3.6_angstrom_from_the_semiconductors": 16, "structure_from_the_learned_potential": {"lattice_angstrom": [[5.11, 3.613, 0.0], [-5.11, 3.613, 0.0], [1.715, -0.16, 33.871]], "species": ["Mg", "Mg", "Mg", "Mg", "Mg", "Mg", "Mg", "N", "N", "N", "N", "B", "B", "B", "B", "N", "N", "N", "N", "B", "B", "B", "B", "N", "N", "N", "N", "B", "B", "B", "B", "N", "N", "N", "B", "N", "B", "B", "B", "N", "N", "N", "N", "B", "B", "B", "B", "N", "N", "N", "N", "B", "B", "B", "B", "N", "N", "N", "N", "B", "B", "B", "B", "N", "N", "N", "N", "B", "B", "B", "B", "N", "N", "N", "N", "B", "B", "B", "B", "N", "N", "N", "N", "B", "B", "B", "B", "N", "N", "N", "N", "B", "B", "B", "B", "B", "B", "B", "B", "N", "N", "N", "N", "B", "B", "B", "B", "N", "N", "N", "N", "B", "B", "B", "N", "B", "N", "N", "N", "B", "B", "B", "B", "N", "N", "N", "N", "Mg", "Mg", "Mg", "Mg", "Mg", "Mg", "Mg", "Mg", "Mg", "Mg", "Mg", "Mg", "Mg", "Mg", "Mg"], "cartesian_positions_angstrom": [[-0.77, 2.484, -14.177], [-3.33, 4.358, -13.978], [2.384, 3.709, -13.891], [-0.185, 5.491, -13.729], [-2.703, 2.449, -11.735], [0.535, 3.227, -11.578], [4.113, 3.595, -11.311], [-2.592, 2.643, -9.606], [-0.031, 6.205, -9.604], [2.568, 2.571, -9.598], [0.041, 2.647, -9.596], [-1.281, 1.865, -9.548], [1.264, 5.55, -9.357], [1.287, 1.932, -9.328], [-1.284, 5.522, -9.302], [1.283, 4.47, -8.334], [3.827, 4.474, -8.344], [-3.841, 4.457, -8.332], [-1.281, 4.438, -8.323], [-2.562, 3.57, -8.316], [0.008, 3.578, -8.299], [2.564, 3.598, -8.298], [-0.021, -0.018, -8.278], [-2.559, 2.688, -7.035], [-0.002, 2.684, -7.032], [-0.005, 6.299, -7.018], [2.553, 2.696, -7.028], [-1.282, 1.792, -7.007], [1.279, 5.409, -6.983], [1.276, 1.797, -6.975], [-1.284, 5.409, -6.98], [-1.28, 0.889, -5.749], [1.276, 0.881, -5.743], [-1.284, 4.5, -5.75], [-2.556, 3.594, -5.734], [1.273, 4.502, -5.742], [-0.003, 3.6, -5.738], [2.555, 3.609, -5.731], [-0.007, -0.01, -5.725], [0.0, 2.702, -4.475], [2.553, 2.702, -4.476], [-2.558, 2.696, -4.472], [0.002, 6.312, -4.469], [1.277, 1.8, -4.454], [1.276, 5.411, -4.451], [-1.276, 1.802, -4.459], [-1.277, 5.415, -4.456], [1.278, 4.517, -3.194], [-1.278, 4.517, -3.194], [-1.278, 0.903, -3.194], [1.278, 0.903, -3.194], [-2.555, 3.613, -3.194], [0.0, 0.0, -3.194], [0.0, 3.613, -3.194], [2.555, 3.613, -3.194], [-2.555, 2.71, -1.916], [0.0, 6.323, -1.916], [0.0, 2.71, -1.916], [2.555, 2.71, -1.916], [-1.278, 5.42, -1.916], [1.278, 1.807, -1.916], [1.278, 5.42, -1.916], [-1.278, 1.807, -1.916], [-1.278, 4.517, -0.639], [1.278, 0.903, -0.639], [1.278, 4.517, -0.639], [-1.278, 0.903, -0.639], [-5.11, 3.613, -0.639], [2.555, 3.613, -0.639], [-2.555, 3.613, -0.639], [0.0, 3.613, -0.639], [0.0, 6.323, 0.639], [2.555, 2.71, 0.639], [-2.555, 2.71, 0.639], [0.0, 2.71, 0.639], [1.278, 1.807, 0.639], [-1.278, 1.807, 0.639], [-1.278, 5.42, 0.639], [1.278, 5.42, 0.639], [1.278, 0.903, 1.916], [-1.278, 0.903, 1.916], [-1.278, 4.517, 1.916], [1.278, 4.517, 1.916], [2.555, 3.613, 1.916], [0.0, 3.613, 1.916], [-5.11, 3.613, 1.916], [-2.555, 3.613, 1.916], [2.555, 2.71, 3.194], [0.0, 2.71, 3.194], [0.0, 6.323, 3.194], [-2.555, 2.71, 3.194], [-1.278, 1.807, 3.194], [1.278, 5.42, 3.194], [1.278, 1.807, 3.194], [-1.278, 5.42, 3.194], [-0.003, 3.614, 4.456], [-0.001, -0.005, 4.464], [-2.553, 3.613, 4.458], [2.555, 3.611, 4.46], [-1.279, 0.898, 4.472], [-1.278, 4.513, 4.481], [1.277, 0.898, 4.477], [1.275, 4.508, 4.475], [-1.282, 1.802, 5.7], [1.278, 1.8, 5.716], [1.275, 5.416, 5.718], [-1.277, 5.412, 5.738], [2.551, 2.694, 5.757], [-2.555, 2.698, 5.754], [-0.005, 2.696, 5.753], [-0.0, 6.307, 5.757], [-2.542, 3.609, 7.025], [2.541, 3.596, 7.029], [-0.012, 3.622, 7.019], [3.826, 4.456, 7.032], [-5.109, 3.586, 7.045], [1.269, 4.483, 7.054], [-1.282, 4.489, 7.063], [-3.826, 4.478, 7.072], [-1.268, 1.918, 8.013], [1.27, 1.95, 8.082], [1.278, 5.538, 8.147], [-1.276, 5.483, 8.262], [0.01, 6.289, 8.315], [-2.514, 2.611, 8.323], [-0.019, 2.594, 8.33], [2.521, 2.658, 8.34], [-1.348, 3.492, 9.967], [2.113, 3.709, 10.22], [0.004, 6.062, 10.388], [-0.358, 0.983, 12.315], [-2.922, 2.644, 12.472], [2.761, 2.082, 12.668], [0.173, 3.894, 12.708], [2.679, 4.35, 14.855], [0.107, 6.164, 14.819], [0.597, 1.994, 15.162], [-1.953, 3.81, 15.176], [0.547, 4.272, 17.313], [3.094, 2.434, 17.29], [-1.524, 1.92, 17.648], [-4.072, 3.688, 17.614]]}, "structure_relaxed_in_r2scan": {"lattice_angstrom": [[5.11, 3.613, 0.0], [-5.11, 3.613, 0.0], [1.386, -0.063, 33.538]], "species": ["Mg", "Mg", "Mg", "Mg", "Mg", "Mg", "Mg", "N", "N", "N", "N", "B", "B", "B", "B", "N", "N", "N", "N", "B", "B", "B", "B", "N", "N", "N", "N", "B", "B", "B", "B", "N", "N", "N", "B", "N", "B", "B", "B", "N", "N", "N", "N", "B", "B", "B", "B", "N", "N", "N", "N", "B", "B", "B", "B", "N", "N", "N", "N", "B", "B", "B", "B", "N", "N", "N", "N", "B", "B", "B", "B", "N", "N", "N", "N", "B", "B", "B", "B", "N", "N", "N", "N", "B", "B", "B", "B", "N", "N", "N", "N", "B", "B", "B", "B", "B", "B", "B", "B", "N", "N", "N", "N", "B", "B", "B", "B", "N", "N", "N", "N", "B", "B", "B", "N", "B", "N", "N", "N", "B", "B", "B", "B", "N", "N", "N", "N", "Mg", "Mg", "Mg", "Mg", "Mg", "Mg", "Mg", "Mg", "Mg", "Mg", "Mg", "Mg", "Mg", "Mg", "Mg"], "cartesian_positions_angstrom": [[-0.374, 2.491, -13.98], [-2.983, 4.333, -13.887], [2.672, 3.679, -13.827], [0.118, 5.509, -13.653], [-2.548, 2.451, -11.617], [1.154, 3.57, -11.181], [4.554, 3.806, -11.363], [-2.556, 2.739, -9.573], [-0.056, 6.321, -9.587], [2.53, 2.636, -9.565], [0.05, 2.673, -9.573], [-1.284, 1.903, -9.59], [1.272, 5.508, -9.626], [1.274, 1.952, -9.293], [-1.291, 5.605, -9.331], [1.276, 4.528, -8.319], [3.821, 4.525, -8.317], [-3.846, 4.492, -8.295], [-1.271, 4.51, -8.319], [-2.555, 3.605, -8.346], [0.022, 3.632, -8.322], [2.546, 3.665, -8.312], [-0.033, 0.011, -8.319], [-2.56, 2.718, -7.02], [-0.002, 2.718, -7.016], [-0.005, 6.333, -7.016], [2.557, 2.72, -7.011], [-1.286, 1.818, -7.033], [1.276, 5.429, -7.038], [1.274, 1.821, -6.989], [-1.272, 5.43, -6.996], [-1.282, 0.91, -5.747], [1.277, 0.908, -5.74], [-1.28, 4.519, -5.741], [-2.556, 3.613, -5.748], [1.273, 4.525, -5.748], [-0.001, 3.619, -5.744], [2.549, 3.625, -5.738], [-0.006, 0.006, -5.742], [0.003, 2.713, -4.467], [2.549, 2.71, -4.467], [-2.556, 2.712, -4.47], [-0.002, 6.322, -4.466], [1.274, 1.807, -4.462], [1.277, 5.422, -4.47], [-1.277, 1.812, -4.471], [-1.281, 5.424, -4.465], [1.278, 4.517, -3.194], [-1.278, 4.517, -3.194], [-1.278, 0.903, -3.194], [1.278, 0.903, -3.194], [-2.555, 3.613, -3.194], [0.0, 0.0, -3.194], [0.0, 3.613, -3.194], [2.555, 3.613, -3.194], [-2.555, 2.71, -1.916], [0.0, 6.323, -1.916], [0.0, 2.71, -1.916], [2.555, 2.71, -1.916], [-1.278, 5.42, -1.916], [1.278, 1.807, -1.916], [1.278, 5.42, -1.916], [-1.278, 1.807, -1.916], [-1.278, 4.517, -0.639], [1.278, 0.903, -0.639], [1.278, 4.517, -0.639], [-1.278, 0.903, -0.639], [-5.11, 3.613, -0.639], [2.555, 3.613, -0.639], [-2.555, 3.613, -0.639], [0.0, 3.613, -0.639], [0.0, 6.323, 0.639], [2.555, 2.71, 0.639], [-2.555, 2.71, 0.639], [0.0, 2.71, 0.639], [1.278, 1.807, 0.639], [-1.278, 1.807, 0.639], [-1.278, 5.42, 0.639], [1.278, 5.42, 0.639], [1.278, 0.903, 1.916], [-1.278, 0.903, 1.916], [-1.278, 4.517, 1.916], [1.278, 4.517, 1.916], [2.555, 3.613, 1.916], [0.0, 3.613, 1.916], [-5.11, 3.613, 1.916], [-2.555, 3.613, 1.916], [2.555, 2.71, 3.194], [0.0, 2.71, 3.194], [0.0, 6.323, 3.194], [-2.555, 2.71, 3.194], [-1.278, 1.807, 3.194], [1.278, 5.42, 3.194], [1.278, 1.807, 3.194], [-1.278, 5.42, 3.194], [-0.001, 3.628, 4.468], [0.003, -0.004, 4.477], [-2.55, 3.617, 4.472], [2.551, 3.618, 4.472], [-1.276, 0.904, 4.469], [-1.279, 4.526, 4.471], [1.28, 0.905, 4.468], [1.278, 4.525, 4.472], [-1.279, 1.814, 5.719], [1.279, 1.816, 5.725], [1.278, 5.426, 5.762], [-1.274, 5.428, 5.762], [2.551, 2.713, 5.745], [-2.55, 2.714, 5.741], [-0.002, 2.716, 5.737], [0.004, 6.326, 5.749], [-2.525, 3.624, 7.052], [2.528, 3.618, 7.052], [-0.001, 3.658, 7.04], [3.826, 4.485, 7.026], [-5.102, 3.598, 7.077], [1.273, 4.517, 7.044], [-1.271, 4.524, 7.042], [-3.819, 4.502, 7.039], [-1.27, 1.954, 8.027], [1.273, 1.982, 8.055], [1.286, 5.504, 8.317], [-1.271, 5.503, 8.346], [0.013, 6.337, 8.297], [-2.499, 2.675, 8.301], [-0.01, 2.636, 8.3], [2.509, 2.692, 8.321], [-1.383, 3.574, 9.92], [1.979, 3.793, 10.106], [-0.002, 6.066, 10.33], [-0.371, 1.099, 12.191], [-2.956, 2.77, 12.452], [2.697, 2.198, 12.642], [0.102, 3.981, 12.761], [2.625, 4.466, 14.752], [0.047, 6.286, 14.705], [0.544, 2.052, 15.078], [-1.988, 3.898, 15.091], [0.526, 4.368, 17.147], [3.088, 2.534, 17.107], [-1.503, 1.991, 17.502], [-4.057, 3.777, 17.453]]}}], "run_times": ["structure search with the learned potential PET-MAD (142 atoms): 536 s on 16 vCPUs (Intel Xeon).", "r²SCAN relaxation in our DFT code (142 atoms): 118 s on 16 vCPUs (Intel Xeon).", "r²SCAN single point in our DFT code (142 atoms): 230 s on 16 vCPUs (Intel Xeon)."]}